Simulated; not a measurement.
{"material": "amorphous SiO₂/largely crystalline HfO₂ with an oxide layer of Rb", "family": "dipole layers between amorphous silica and largely crystalline hafnia", "design": {"dopant": "Rb", "codopant": null, "share": 50}, "added_cations_1e14_per_cm2": {"Rb": 7.26}, "method": "Learned potentials made this structure. NEP89 quenched the two films, and PET-MAD relaxed them, and then, with every mass set to 25 u, melted the middle of the stack at 5000 K, held it at 3200 K for 4.5 ps, cooled it to 1400 K in 9 ps and then to 100 K, and relaxed it. r²SCAN at 500 eV (PAW, Γ point, dipole correction) then relaxed it for up to 12 steps, towards 0.12 eV/Å. Atoms tagged 0 stayed where the potentials put them, and those tagged 2 moved as one body. The undoped stacks' and crystalline oxides' values were calculated beforehand in the DFT code, with the same PAW files. A threshold shift is the vacuum step of a blank, which is the same stack with a layer of HfO₂, less this stack's.", "check_against_measurements": "This method missed its check: for six elements, differences between mean shifts were 0.32 V off, where 0.25 was allowed and predicting no change gives 0.44. That supports a large change's direction, and not its size. The other quantities are unchecked. No measured shift was compared for Rb.", "limits": "There is no silicon channel, gate metal or fixed charge, and the layer was put at the interface by hand. The potentials have no explicit long-range electrostatics. PET-MAD's energies favour large dipoles more than r²SCAN's do, so it probably exaggerates differences between layers. The slab's free faces can set its gap. The melt's height is fixed by an assumed volume for each oxide, which the added thickness mostly repeats.", "note": "This is one small glass. Its step scatters from glass to glass by 0.6 to 1.2 V, depending on the layer, so only the mean of many is a prediction. A state's shares are as the DFT code divides it among the atoms, and another division would give other shares.", "zero_of_the_shifts": "The blank only adds HfO₂ to HfO₂, which should shift nothing, yet its vacuum step lies 0.26 ± 0.05 V from that of the stack with no layer, for an unknown cause. So the zero of these shifts is unsure by about that much, and those from the blank were mostly more negative than the measured ones.", "threshold_shift_of_all_cells_V": {"mean": -2.166, "standard_error": 0.126, "cells": 112, "mean_from_the_stack_with_no_layer": -1.906}, "r2SCAN": {"vacuum_step_hafnia_less_silica_eV": 0.768, "slab_gap_eV": 3.379, "highest_filled_state_shares": {"O": 0.95, "Si": 0.0, "Hf": 0.04, "Rb": 0.0}, "lowest_empty_state_shares": {"O": 0.68, "Si": 0.3, "Hf": 0.0, "Rb": 0.02}, "threshold_shift_V": -2.622, "largest_force_left_eV_per_angstrom": 0.064, "dopants": {"Rb": {"effective_coordination_number": 7.0, "oxygen_bond_angstrom": 2.924, "share_of_its_oxygens_on_Si": 0.63, "share_of_its_oxygens_on_Hf": 0.41}}, "Si_O_Si_bridges": 47, "oxygens_on_one_Si": 4, "O_O_bonds": 0}, "structure_from_the_learned_potentials": {"cell_angstrom": [10.5, 10.5, 29.0], "elements": "O O O O O O O O O O Si O O Si O Si O Si Si Si O O Si O Si Si O O O O O O O O O Si Si Si Si O O O O Si Si Si Si O O O O O O Si O Si Si Si O Si Si O O O Si O O O O O O O Hf O O Hf O O O Hf Hf O Hf O Hf Hf Hf Hf O Hf O O Hf O O O Hf Hf Hf O O O O O O O O O O O O Hf Hf O Hf Hf O O O Hf O O Hf O O O O O Hf O O O O O O Hf O O Hf O O O O Hf O Rb Rb O Rb O Rb Rb O Rb Rb Rb", "tags": "000000101001100110010111001110000001011111110011010100101011101010111111111211222211112211212122112222211112221211221211111121212122122122112222111111111111", "positions_angstrom": [[5.554, 1.892, 6.067], [6.562, 4.452, 5.559], [10.26, 9.547, 7.505], [0.335, 1.472, 8.624], [4.855, 10.169, 7.432], [3.696, 0.195, 5.091], [5.964, 6.617, 12.874], [0.95, 10.071, 5.178], [0.192, 8.461, 12.344], [6.982, 8.707, 7.533], [5.445, 3.518, 6.362], [3.64, 7.655, 13.722], [4.174, 0.337, 11.236], [2.313, 3.588, 5.995], [0.058, 5.784, 7.77], [4.324, 6.487, 9.502], [1.987, 4.471, 12.422], [0.138, 5.9, 6.156], [1.889, 1.726, 8.227], [4.656, 7.556, 12.549], [4.656, 7.613, 8.337], [2.796, 6.024, 8.972], [3.234, 3.586, 13.124], [7.993, 4.351, 9.894], [2.177, 0.62, 5.551], [10.296, 10.442, 8.833], [4.728, 4.345, 13.144], [1.842, 0.089, 12.139], [9.844, 4.0, 11.862], [8.821, 9.131, 5.474], [3.919, 3.954, 5.904], [5.776, 3.847, 7.952], [0.394, 7.495, 5.806], [2.238, 0.575, 7.16], [6.264, 9.827, 5.291], [5.566, 10.069, 11.257], [7.304, 8.705, 5.919], [2.616, 1.323, 11.257], [1.121, 5.852, 9.097], [9.116, 6.451, 11.356], [8.773, 0.386, 9.428], [7.371, 4.545, 12.401], [4.139, 7.129, 10.994], [0.902, 3.813, 11.37], [7.601, 5.665, 6.002], [6.919, 4.729, 8.756], [8.496, 10.365, 10.946], [5.515, 8.971, 12.415], [7.612, 5.646, 7.624], [5.669, 5.544, 9.597], [9.173, 5.46, 5.555], [9.538, 0.329, 12.138], [2.057, 3.175, 7.543], [10.387, 9.056, 5.962], [0.255, 9.486, 10.028], [5.102, 0.3, 5.948], [6.146, 5.104, 13.356], [5.566, 8.991, 8.298], [0.946, 4.47, 9.891], [0.384, 10.064, 12.754], [8.602, 4.935, 11.375], [7.103, 7.134, 5.465], [6.619, 5.097, 14.904], [1.957, 2.213, 5.129], [10.004, 7.946, 10.912], [1.336, 4.87, 5.645], [5.778, 9.412, 9.797], [8.521, 8.731, 10.902], [1.17, 2.244, 11.297], [0.582, 7.102, 9.956], [2.776, 1.441, 9.555], [6.992, 0.383, 11.449], [3.167, 5.442, 19.68], [8.761, 8.993, 16.56], [8.419, 7.08, 20.25], [1.312, 7.183, 22.376], [2.66, 6.172, 17.901], [5.382, 4.644, 19.085], [8.312, 5.817, 23.852], [10.062, 4.518, 23.481], [4.815, 1.934, 22.379], [4.815, 5.814, 23.848], [9.884, 5.436, 19.878], [7.489, 3.51, 17.342], [1.253, 2.83, 17.967], [8.547, 8.322, 18.529], [6.56, 9.766, 23.478], [6.565, 4.521, 23.479], [3.542, 2.464, 11.984], [6.814, 3.032, 19.209], [6.561, 8.294, 22.086], [1.241, 1.428, 20.146], [1.312, 1.932, 22.381], [10.38, 9.458, 18.564], [1.311, 8.623, 23.902], [8.31, 0.565, 23.856], [6.288, 10.354, 19.763], [9.853, 0.739, 19.583], [10.06, 9.768, 23.479], [3.063, 3.044, 22.095], [10.063, 3.044, 22.093], [8.309, 8.624, 23.898], [4.816, 3.374, 23.906], [1.324, 4.21, 16.608], [0.336, 10.258, 14.385], [1.141, 8.16, 16.35], [5.057, 2.11, 20.291], [4.809, 0.565, 23.851], [10.062, 8.294, 22.089], [3.062, 8.295, 22.089], [2.859, 2.907, 14.477], [8.312, 7.182, 22.374], [0.836, 6.201, 16.818], [8.361, 9.876, 19.858], [4.811, 7.182, 22.375], [3.064, 4.518, 23.481], [1.332, 6.299, 20.269], [1.313, 5.813, 23.85], [7.258, 6.524, 17.668], [6.503, 6.249, 19.643], [9.674, 5.62, 15.688], [2.772, 3.523, 19.242], [0.006, 9.796, 16.507], [9.974, 6.609, 18.212], [8.313, 3.375, 23.906], [8.337, 1.966, 20.237], [10.06, 5.765, 21.894], [6.518, 8.477, 18.941], [8.312, 1.931, 22.381], [6.546, 1.168, 18.383], [1.312, 3.372, 23.909], [3.055, 0.516, 21.895], [4.317, 10.159, 19.582], [3.062, 5.767, 21.895], [10.058, 0.516, 21.896], [3.292, 1.346, 19.652], [4.812, 8.622, 23.902], [6.56, 0.516, 21.895], [7.921, 5.156, 16.447], [2.732, 1.355, 17.762], [1.309, 0.564, 23.853], [6.564, 5.766, 21.892], [6.565, 3.045, 22.092], [3.061, 9.769, 23.48], [4.651, 6.862, 20.253], [10.499, 2.902, 14.511], [3.347, 10.474, 14.501], [7.937, 4.669, 19.81], [2.684, 9.081, 9.557], [10.435, 3.752, 19.107], [4.453, 3.426, 16.544], [2.309, 8.631, 19.18], [10.374, 1.271, 17.536], [4.638, 7.444, 16.374], [5.747, 2.705, 10.668], [8.308, 7.961, 13.894]]}, "structure_after_r2SCAN": {"cell_angstrom": [10.5, 10.5, 29.0], "elements": "O O O O O O O O O O Si O O Si O Si O Si Si Si O O Si O Si Si O O O O O O O O O Si Si Si Si O O O O Si Si Si Si O O O O O O Si O Si Si Si O Si Si O O O Si O O O O O O O Hf O O Hf O O O Hf Hf O Hf O Hf Hf Hf Hf O Hf O O Hf O O O Hf Hf Hf O O O O O O O O O O O O Hf Hf O Hf Hf O O O Hf O O Hf O O O O O Hf O O O O O O Hf O O Hf O O O O Hf O Rb Rb O Rb O Rb Rb O Rb Rb Rb", "tags": "000000101001100110010111001110000001011111110011010100101011101010111111111211222211112211212122112222211112221211221211111121212122122122112222111111111111", "positions_angstrom": [[5.554, 1.892, 6.067], [6.562, 4.452, 5.559], [10.26, 9.547, 7.505], [0.335, 1.472, 8.624], [4.855, 10.169, 7.432], [3.696, 0.195, 5.091], [5.95, 6.503, 12.691], [0.95, 10.071, 5.178], [0.208, 8.366, 12.266], [6.982, 8.707, 7.533], [5.445, 3.518, 6.362], [3.634, 7.502, 13.682], [4.206, 0.331, 11.26], [2.313, 3.588, 5.995], [0.058, 5.784, 7.77], [4.323, 6.463, 9.475], [1.994, 4.462, 12.364], [0.138, 5.9, 6.156], [1.889, 1.726, 8.227], [4.638, 7.463, 12.504], [4.656, 7.613, 8.337], [2.814, 5.973, 8.913], [3.233, 3.519, 13.001], [8.012, 4.282, 9.835], [2.177, 0.62, 5.551], [10.296, 10.442, 8.833], [4.727, 4.258, 13.143], [1.87, 0.027, 12.054], [9.848, 3.926, 11.795], [8.821, 9.131, 5.474], [3.919, 3.954, 5.904], [5.776, 3.847, 7.952], [0.394, 7.495, 5.806], [2.238, 0.575, 7.16], [6.264, 9.827, 5.291], [5.564, 10.012, 11.28], [7.304, 8.705, 5.919], [2.647, 1.296, 11.222], [1.144, 5.808, 9.075], [9.124, 6.369, 11.252], [8.764, 0.365, 9.413], [7.362, 4.447, 12.302], [4.088, 7.105, 10.947], [0.916, 3.771, 11.339], [7.601, 5.665, 6.002], [6.919, 4.729, 8.756], [8.502, 10.286, 10.917], [5.487, 8.886, 12.399], [7.612, 5.646, 7.624], [5.689, 5.55, 9.586], [9.173, 5.46, 5.555], [9.564, 0.243, 12.08], [2.057, 3.175, 7.543], [10.387, 9.056, 5.962], [0.268, 9.468, 9.994], [5.102, 0.3, 5.948], [6.152, 5.026, 13.274], [5.566, 8.991, 8.298], [0.96, 4.42, 9.852], [0.425, 9.964, 12.655], [8.609, 4.855, 11.318], [7.103, 7.134, 5.465], [6.684, 5.053, 14.779], [1.957, 2.213, 5.129], [10.003, 7.853, 10.862], [1.336, 4.87, 5.645], [5.772, 9.412, 9.791], [8.534, 8.654, 10.809], [1.184, 2.199, 11.286], [0.625, 7.069, 9.921], [2.784, 1.38, 9.522], [7.016, 0.281, 11.467], [3.069, 5.083, 19.26], [8.686, 8.712, 16.241], [8.36, 6.726, 19.833], [1.213, 6.778, 21.966], [2.613, 5.798, 17.47], [5.35, 4.263, 18.67], [8.213, 5.413, 23.441], [9.963, 4.114, 23.07], [4.715, 1.529, 21.969], [4.715, 5.41, 23.438], [9.815, 5.05, 19.468], [7.627, 3.258, 16.911], [1.146, 2.477, 17.619], [8.377, 8.012, 18.183], [6.461, 9.362, 23.068], [6.466, 4.117, 23.068], [3.575, 2.546, 11.743], [6.806, 2.7, 18.712], [6.462, 7.89, 21.676], [1.184, 1.049, 19.753], [1.212, 1.528, 21.97], [10.29, 9.078, 18.3], [1.212, 8.218, 23.491], [8.211, 0.16, 23.445], [6.178, 10.139, 19.319], [9.764, 0.375, 19.248], [9.961, 9.364, 23.069], [2.964, 2.639, 21.684], [9.963, 2.64, 21.682], [8.21, 8.219, 23.488], [4.716, 2.97, 23.495], [1.107, 3.863, 16.279], [0.371, 10.139, 14.266], [1.085, 7.892, 16.08], [5.027, 1.644, 19.856], [4.71, 0.16, 23.44], [9.963, 7.889, 21.678], [2.963, 7.891, 21.678], [2.806, 2.682, 14.243], [8.212, 6.778, 21.963], [0.793, 5.896, 16.328], [8.209, 9.58, 19.456], [4.712, 6.778, 21.964], [2.964, 4.114, 23.071], [1.23, 5.949, 19.816], [1.214, 5.409, 23.439], [7.164, 6.278, 17.355], [6.418, 5.875, 19.28], [9.711, 5.439, 15.094], [2.741, 3.152, 18.802], [-0.059, 9.505, 16.276], [9.776, 6.026, 17.642], [8.214, 2.971, 23.495], [8.199, 1.595, 19.825], [9.96, 5.361, 21.483], [6.389, 8.201, 18.587], [8.213, 1.527, 21.97], [6.479, 0.879, 17.843], [1.212, 2.967, 23.498], [2.955, 0.112, 21.484], [4.227, 9.82, 18.977], [2.963, 5.363, 21.484], [9.959, 0.111, 21.485], [3.209, 0.986, 19.204], [4.712, 8.218, 23.492], [6.46, 0.112, 21.484], [8.115, 4.993, 16.227], [2.584, 0.984, 17.32], [1.21, 0.159, 23.443], [6.465, 5.362, 21.481], [6.466, 2.64, 21.681], [2.961, 9.365, 23.069], [4.542, 6.475, 19.827], [10.255, 2.543, 14.265], [3.309, 10.376, 14.642], [7.877, 4.323, 19.414], [2.683, 9.056, 9.561], [10.383, 3.316, 18.871], [4.442, 3.326, 16.209], [2.214, 8.265, 18.843], [10.252, 0.927, 17.234], [4.665, 7.452, 16.37], [5.841, 2.58, 10.587], [8.241, 7.8, 13.732]]}, "run_times": ["melt and quench of 2 cells with the learned potential PET-MAD, 64 runs (156 atoms): 2,021 to 5,232 s each on 4 vCPUs (AMD EPYC, Intel Xeon).", "r²SCAN relaxation, 121 runs (156 atoms): 140 to 1,164 s each on 16 vCPUs (AMD EPYC, Intel Xeon).", "HSE06 single point, 4 runs (156 atoms): 389 to 1,005 s each on 16 vCPUs (AMD EPYC, Intel Xeon)."]}